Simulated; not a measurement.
{"formula": "Ba11InSb9", "space_group": "Iba2", "property": "relaxed structure and formation energy", "method": {"name": "r²SCAN+rVV10", "program": "dft"}, "notes": ["A learned potential took the relaxation's first steps, and DFT finished it. No distortion of lower symmetry was looked for, except any that an order of spins or orbitals brings, so the crystal may be unstable against one.", "The values with spin–orbit coupling rest on a further run, with no atom moved. All the others leave it out.", "The hull is built from a list of measured and predicted phases of these elements, in the same method. Most of those were relaxed by a learned potential and then loosely by DFT, which in a few left the potential's cell as it was.", "A label such as Ba1 counts that element's sites, in the structure's order.", "The formation energy is relative to bcc Ba, fcc In and rhombohedral Sb.", "Our list of phases has no other structure of this formula, so none was compared.", "Without spin–orbit coupling, a narrow gap in r²SCAN+rVV10 of a compound of Sb, Te, Hg or Tl can be too wide as well as too narrow."], "structure": {"cell": {"a": 13.026, "b": 13.701, "c": 18.47}, "sites": [["Ba", "4a", 0, 0, 0], ["Ba", "8c", 0.0724, 0.2767, 0.0258], ["Ba", "8c", 0.0933, 0.2702, 0.3397], ["Ba", "8c", 0.156, 0.1706, 0.6821], ["Ba", "8c", 0.1842, 0.446, 0.5554], ["Ba", "8c", 0.1864, 0.4397, 0.8146], ["In", "4a", 0, 0, 0.2887], ["Sb", "4b", 0, 0.5, 0.4321], ["Sb", "8c", 0.0325, 0.4006, 0.1863], ["Sb", "8c", 0.1226, 0.1112, 0.1811], ["Sb", "8c", 0.1419, 0.1343, 0.8695], ["Sb", "8c", 0.1795, 0.1786, 0.4998]], "relaxed_in": "r²SCAN+rVV10", "before_relaxation": {"source": "a guess, made by putting other elements into another crystal's structure, and relaxing or resizing it with learned potentials", "space_group": "Iba2", "cell": {"a": 13.079, "b": 13.833, "c": 18.531}, "sites": [["Ba", "4a", 0, 0, 0], ["Ba", "8c", 0.0725, 0.2768, 0.0258], ["Ba", "8c", 0.0932, 0.2732, 0.3403], ["Ba", "8c", 0.1557, 0.1725, 0.6818], ["Ba", "8c", 0.1846, 0.4471, 0.5547], ["Ba", "8c", 0.1877, 0.4403, 0.8144], ["In", "4a", 0, 0, 0.2872], ["Sb", "4b", 0, 0.5, 0.4312], ["Sb", "8c", 0.0327, 0.4015, 0.1864], ["Sb", "8c", 0.1231, 0.1115, 0.1811], ["Sb", "8c", 0.1401, 0.1344, 0.8683], ["Sb", "8c", 0.1787, 0.1786, 0.4995]]}}, "values": {"formation_energy_eV_per_atom": -1.273, "energy_above_hull_meV_per_atom": 0, "cohesive_energy_eV_per_atom": 3.76, "band_gap_eV": 0.98, "gap_is_direct": false, "least_direct_gap_eV": 1.1, "density_g_per_cm3": 5.48, "volume_Å3_per_atom": 39.24, "magnetic_order": "none", "formation_energy_with_spin_orbit_eV_per_atom": -1.276, "band_gap_with_spin_orbit_eV": 0.9, "least_direct_gap_with_spin_orbit_eV": 1.01, "dimensions_of_bonding": 3, "is_polar": true, "nearest_neighbours_Å": {"Sb–Sb": 2.85, "In–Sb": 2.97, "Ba–Sb": 3.32}, "neighbours": {"Ba1": "6 Sb (2 at 3.39, 2 at 3.55 and 2 at 4.01 Å), 1 In at 3.90 Å and 4 Ba (2 at 3.93 and 2 at 4.30 Å)", "Ba2": "6 Sb at 3.32 to 3.71 Å and 4 Ba (1 at 3.93, 1 at 4.06 and 2 at 4.11 Å)", "Ba3": "6 Sb at 3.40 to 3.78 Å, 1 In at 4.01 Å and 3 Ba (1 at 4.06, 1 at 4.09 and 1 at 4.18 Å)", "Ba4": "7 Sb at 3.38 to 4.17 Å and 1 In at 3.67 Å", "Ba5": "7 Sb at 3.39 to 4.26 Å and 6 Ba at 4.11 to 4.46 Å", "Ba6": "7 Sb at 3.36 to 4.34 Å, 5 Ba at 4.09 to 4.50 Å and 1 In at 4.19 Å", "In": "4 Sb (2 at 2.97 and 2 at 3.01 Å) and 5 Ba (2 at 3.67, 1 at 3.90 and 2 at 4.01 Å)", "Sb1": "8 Ba at 3.36 to 3.78 Å", "Sb2": "1 Sb at 2.85 Å and 8 Ba at 3.44 to 4.17 Å [1 more Sb at 4.14 Å]", "Sb3": "1 In at 2.97 Å, 8 Ba at 3.51 to 4.15 Å and 1 Sb at 4.14 Å", "Sb4": "1 In at 3.01 Å, 8 Ba (6 at 3.50 to 3.73 and 2 at 4.26 to 4.34 Å) and 1 Sb at 4.21 Å", "Sb5": "8 Ba at 3.32 to 4.17 Å"}, "lowest_mixture_of_other_formulas": [{"formula": "Ba5Sb4", "space_group": "Cmce", "share_of_atoms": 0.804, "formation_energy_eV_per_atom": -1.316, "structure_is_from": "the Materials Project"}, {"formula": "Ba3InSb3", "space_group": "Pnma", "share_of_atoms": 0.167, "formation_energy_eV_per_atom": -1.121, "structure_is_by_analogy": true}, {"formula": "BaIn4", "space_group": "I4/mmm", "share_of_atoms": 0.03, "formation_energy_eV_per_atom": -0.516, "structure_is_from": "the Materials Project"}], "energy_above_that_mixture_meV_per_atom": -14}, "notes_on_the_results": {"notes": ["The relaxed crystal is itself among the listed phases, one built by analogy with a form of Sr₁₁InSb₉.", "No moments survive from a start with parallel spins.", "The band gap is indirect, from Γ to the zone-boundary point k = (0.5, 0.5, 0). The least direct gap lies at a point near k = (0, 0.19, 0). Here k is in the reciprocal axes of the conventional cell."], "on_the_method": {"known_error": "On compounds with a large volume per atom in our tests, it missed measured formation enthalpies by 0.06 eV per atom and volumes by 1.7% on average. Its competing phases and elements may have used any of our builds. Put on one zero, their energies agreed within 0.13 meV per atom in nine of ten, but about one magnetic run in fifty ended in another state."}}, "run_times": {"relaxation_and_ground_state": ["The learned potential PET-MAD, first guess at the structure, which DFT may not use (42 atoms): 12 s on 4 vCPUs (Intel Xeon).", "r²SCAN+rVV10 single point, 2 runs (42 atoms, 8 k-points): 18 s and 22 s (spin-polarised) on 16 vCPUs (AMD EPYC).", "r²SCAN+rVV10 relaxation, 3 runs (42 atoms): from 34 s (8 k-points, 5 steps) to 41 s (3×3×3 k-mesh, 2 steps) on 16 vCPUs, summing to 1.8 min.", "r²SCAN+rVV10 single point with band energies, 5 runs (42 atoms, 8 k-points): from 28 s (bands at 7 k-points) to 1.8 min (bands at 41 k-points) on 16 vCPUs, summing to 5.3 min.", "r²SCAN+rVV10+SOC single point with band energies (42 atoms, 8 k-points, bands at 12 k-points): 2.6 min on 16 vCPUs (AMD EPYC).", "Together these used 2.8 vCPU-hours."]}}